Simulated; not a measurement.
{"formula": "C8H10Br2CdN6O2", "space_group": "P-1", "property": "refractive index and optical absorption", "method": {"name": "r²SCAN+rVV10 by independent particles, moved to HSE06's gap, without excitons, local fields, phonons or spin–orbit coupling", "program": "dft", "known_error": "In our tests on three crystals of molecules or rare-gas atoms the refractive index was 6 to 9% too high, partly because their relaxed cells are denser than the measured ones."}, "notes": ["Local fields, which are strong in a molecule or a molecular ion, would lower the index most along its bonds, and can halve the birefringence, though they hardly changed a carbonate's.", "The onsets rest on HSE06's gap, which is too narrow in such crystals, and leave out excitons, which lower a real edge and so take back much of that error, or reverse it. In our two tests, that gap lay 0.3 and 0.4 eV above the measured edge of absorption.", "Coordinates of k are in the reciprocal axes of the conventional cell.", "The remaining notes are on the crystal's structure and ground state.", "In a crystal of molecules, the gap in r²SCAN+rVV10 was typically 35 to 45% narrower than by G₀W₀ in our tests."], "structure": {"cell": {"a": 7.096, "b": 7.842, "c": 12.212, "alpha": 87.68, "beta": 73.87, "gamma": 87.82}, "sites": [["Cd", "2i", 0.1215, 0.3598, 0.2494], ["C", "2i", 0.0094, 0.1987, 0.9112], ["C", "2i", 0.0292, 0.7248, 0.9809], ["C", "2i", 0.0763, 0.0235, 0.3607], ["C", "2i", 0.1763, 0.1018, 0.8768], ["C", "2i", 0.2648, 0.1582, 0.0453], ["C", "2i", 0.2948, 0.8113, 0.407], ["C", "2i", 0.3936, 0.0971, 0.3622], ["C", "2i", 0.4381, 0.9263, 0.392], ["O", "2i", 0.0826, 0.9393, 0.6598], ["O", "2i", 0.3817, 0.139, 0.1046], ["N", "2i", 0.0987, 0.2558, 0.0822], ["N", "2i", 0.1172, 0.8594, 0.3933], ["N", "2i", 0.1936, 0.6337, 0.9395], ["N", "2i", 0.2146, 0.1422, 0.3512], ["N", "2i", 0.3003, 0.0807, 0.9427], ["N", "2i", 0.4715, 0.7843, 0.6556], ["H", "2i", 0.0147, 0.7696, 0.3966], ["H", "2i", 0.0919, 0.783, 0.1402], ["H", "2i", 0.2151, 0.0366, 0.7969], ["H", "2i", 0.2226, 0.5778, 0.8634], ["H", "2i", 0.294, 0.6165, 0.9842], ["H", "2i", 0.3126, 0.6787, 0.4309], ["H", "2i", 0.3372, 0.8136, 0.6451], ["H", "2i", 0.4249, 0.0019, 0.9196], ["H", "2i", 0.4183, 0.1102, 0.5992], ["H", "2i", 0.4982, 0.3375, 0.3228], ["Br", "2i", 0.1807, 0.461, 0.6335], ["Br", "2i", 0.3995, 0.5812, 0.1769]], "relaxed_in": "r²SCAN+rVV10", "starting_structure": "a measured one from the Crystallography Open Database"}, "values": {"refractive_index_at_long_wavelengths": 1.8, "electronic_permittivity": 3.23, "refractive_index_at_589_nm": 1.84, "refractive_index_at_589_nm_by_polarisation": {"at 23° from c": 1.72, "at 16° from b": 1.82, "at 13° from a": 1.97}, "birefringence_at_long_wavelengths": 0.229, "birefringence_at_589_nm": 0.255, "abbe_number": 25, "onset_of_direct_absorption_at_1_per_μm_eV": 4.6, "onset_above_band_gap_eV": 0.07, "onset_of_direct_absorption_at_10_per_μm_eV": 4.61, "direct_absorption_at_589_nm_per_μm": 0, "efficiency_of_an_ideal_solar_cell_0.5_μm_thick_by_direct_absorption_percent": 0.0}, "ground_state": {"method": "r²SCAN+rVV10", "program": "dft", "energy_above_hull_meV_per_atom": 99, "magnetic_order": "none"}, "notes_on_the_results": {"notes": ["Every transition is moved up by 0.85 eV, which makes the least direct gap 4.60 eV, as in HSE06. The band gap in HSE06 is 4.53 eV, and without phonons nothing is absorbed between the two.", "The transition across r²SCAN+rVV10's least direct gap, at the zone-boundary point k = (0, 0.5, 0), is weak: its Kane energy 2|p|²/m is 0.76 eV, as a mean over polarisations. The first transition at that point whose mean Kane energy is 1 eV or more lies 0.37 eV higher. But absorption is strong just above that gap, so the transition across the least direct gap doesn't describe the edge.", "Some polarisation reaches 1 per μm at 4.60 eV, and at 4.74 eV all of them do, a spread of 0.14 eV. The first polarisation lies at 43° from a and the last at 15° from c, 88° apart.", "Up to 12 eV, the mean ε₂, smoothed by 0.1 eV, has 5 peaks, of which the lowest in energy and the most prominent are 2.7 at 5.1 eV, 3.1 at 6.0 eV, 3.2 at 6.6 eV and 2.4 at 9.1 eV."]}, "run_times": {"this_property": ["HSE06 single point with band energies (58 atoms, 12 k-points, bands at 8 k-points): 52 s on 32 vCPUs (Intel Xeon).", "r²SCAN+rVV10 single point with independent-particle optics (58 atoms, 30 k-points, 269 bands, k·p interpolation between the k-points): 93 s on 16 vCPUs (Intel Xeon).", "r²SCAN+rVV10 single point with independent-particle optics (58 atoms, 30 k-points, 1 k-point for the optics, 91 empty bands): 61 s on 16 vCPUs (Intel Xeon).", "Together these used 69 vCPU-minutes."]}}